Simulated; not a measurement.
{"fragment": "CH2CH2I", "formula": "C2H4I", "covered_by": "Me-amd*, 4 in the cell, or 2.5 a nm²", "abbreviations": {"Me-amd": "N,N'-dimethylacetamidinate, C4H9N2"}, "face": "Ir(111)", "about": "Part of a network of reactions for the thermal atomic layer deposition of Ir on itself. The slab was cut from the crystal at rev-vdW-DF2's lattice (a = 3.859 Å), and is 11.1 Å thick, with its lowest 67% of atoms held. In rev-vdW-DF2's tests of this slab with Cl, CO and an adatom, a finer k-mesh than the energies' moved an energy of adsorption by up to 0.02 eV (1.0%), a wider cell (where the site was the same) by 0.05 eV (2.3%), and more held layers by 0.06 eV (2.9%), where the percentages are of those energies' mean size.", "method": "Plane-wave PAW DFT in our DFT code. rev-vdW-DF2 made the structures and vibrations, from starts that learned potentials proposed, and r²SCAN+rVV10, optB88-vdW and RPBE are single points on those structures. optB88-vdW is close kin to rev-vdW-DF2, so their agreement shows little. RPBE has no dispersion, so it binds large fragments too weakly, to the slab and to each other. A star marks what is adsorbed. Energies are electronic, with no zero-point energy unless they say so. PET-MAD ran with D3 dispersion. The slab is Ir150, with its lowest 100 atoms held, in a cell of 1.61 nm² by 30 Å, with a dipole correction. Its k-mesh is 2×2 shifted for structures and 3×3 shifted for energies, which are extrapolated from a Gaussian smearing of 0.2 eV. Each energy had a search for lower electronic states. rev-vdW-DF2's also tested for a magnet, and the other methods have spin only where it found one. In a bond or a structure the slab's atoms are marked (s) and the layer's (l), and z is from the slab's highest atom under the layer alone. Atoms count as bonded within 1.22 times the sum of their covalent radii plus 0.1 Å, and hollows of different stacking aren't told apart. Wavenumbers are with the slab held still, so by the reduced mass the stretch of a bond to one of its atoms is too low, by up to about half where that atom is much the lighter. The layer is held still too, so the stretch of a heavy atom's bond to one of its light atoms can be several times too low. The layer's copies are spectators, and whatever the equation names is added to them. Every structure has that same count, which stay whole on the slab but are arranged anew, and its energy is taken against the layer alone, as its own search arranged it, which needn't be the lowest way. What is added can squeeze the spectators into the rest of a small cell, which can cost more than on a wide face at this coverage. Only a metal atom that is added, bare or in a complex, may bond to spectators, and not if one of its ligands is their like. Any other bond to one counts as another species, and so as another step. Whether such a layer would form, or last at a process's temperature, isn't tested here.", "the_layer_alone_in_rev-vdW-DF2": {"copies_by_their_bonds": {"N to 1 Ir (×2)": 4}}, "known_errors": ["Against 9 binding energies of H, O and small molecules on Ru, Rh and Ir, derived from measurements, the mean absolute error was 0.33 eV (29% of the mean size) in rev-vdW-DF2, 0.49 (43%) in r²SCAN+rVV10, 0.33 (29%) in optB88-vdW and 0.29 (25%) in RPBE. In rev-vdW-DF2, all of them were too strong. RPBE's error is mostly that of NH₃ and two alkanes, which it binds too weakly or not at all. In rev-vdW-DF2, 7 differences between them of over 0.2 eV (0.61 on average) were 25% off, and 100% had the right sign. So rev-vdW-DF2 missed our pass mark (0.2 eV and 25%, with differences under 50% off and 85% right in sign). Trends between faces are barely tested. No measured case had a halogen, a precursor or a large ligand, or was on Mo or a compound.", "That check is of clean faces. Among spectators only two values were checked, water's binding among O on Ru and CO's barrier to burning among O on Rh (with 0.44 of a layer, against the measured 0.5), and the mean absolute error was 0.18 eV (20% of the mean size) in rev-vdW-DF2, 0.33 (37%) in r²SCAN+rVV10, 0.18 (21%) in optB88-vdW and 0.27 (30%) in RPBE. These are too few for a pass.", "A lower arrangement may exist. A fragment that is no step's reactant has seldom had such a start.", "Of 161 random states and tops on covered faces, a search twice as long from another seed found one lower by over 0.1 eV for 29 (18%), by 1.12 eV at most, and only a higher one for 25. It found one for 1 of the 2 that had none.", "In 14 random cases with no spin in the narrower cells, VASP's r²SCAN+rVV10 gave the saddles' heights over their two ends within 0.008 eV of this program's on average (1.0% of their mean size), and 0.04 eV at worst."], "search": "The learned potential PET-MAD relaxed 73 starts, and then 32 changes to the lowest. Some were set aside, as it broke up (30 starts). Another learned potential relaxed the lowest again. DFT relaxed 4 of the proposed structures.", "reaction": "2 CH4(g) + HI(g) → CH2CH2I* + 2.5 H2(g)", "its_energy_eV": {"covered": {"rev-vdW-DF2": 0.83, "r²SCAN+rVV10": 0.89, "optB88-vdW": 0.66, "RPBE": 2.32, "range": "1.66 eV, 141% of their mean size (0.23 eV without RPBE)", "signs": "agree"}, "clean": {"rev-vdW-DF2": 0.41, "r²SCAN+rVV10": 0.33, "optB88-vdW": 0.4, "RPBE": 1.79}}, "rise_from_the_clean_face_eV": {"rev-vdW-DF2": 0.42, "r²SCAN+rVV10": 0.55, "optB88-vdW": 0.26, "RPBE": 0.53, "range": "0.29 eV, 66% of their mean size (0.29 eV without RPBE)", "signs": "agree"}, "in_rev-vdW-DF2": {"bonded": "C to 1 Ir", "bonded_on_the_clean_face": "C to 1 Ir; I to 1 Ir", "bonds_to_the_slab_Å": {"C1–Ir(s)": [2.13]}, "own_bonds_Å": {"C1–H2": 1.1, "C1–H3": 1.1, "C1–C4": 1.48, "C4–H5": 1.1, "C4–H6": 1.1, "C4–I7": 2.31}, "bader_charge_e": -0.29, "bader_charges_e": {"C1": -0.08, "H2": 0.0, "H3": 0.0, "C4": -0.09, "H5": 0.05, "H6": 0.04, "I7": -0.22}, "work_function_eV": {"the_layer_alone": 3.1, "with_it": 3.68}, "wavenumbers_cm-1": "17 33 80 96 145 168 345 535 685 778 995 1020 1049 1108 1209 1392 1408 2941 2970 2991 3054", "to_the_nearest_spectators_Å": ["H3–H(l) 2.64", "H2–H(l) 2.72", "I7–H(l) 3.12"], "structure_Å": "C1 0.00 0.00 2.17; H2 -0.96 -0.41 2.51; H3 0.79 -0.72 2.42; C4 0.27 1.34 2.74; H5 1.23 1.79 2.45; H6 -0.55 2.06 2.66; I7 0.56 1.18 5.02; Ir(s) -0.05 0.19 0.04; H(l) 1.15 -3.30 2.83; H(l) -3.66 -0.13 2.25; H(l) -1.21 3.71 4.59"}, "notes": ["Some of the clean face's values are from a cell of another width."], "run_times": ["a search for a fragment's layers with the learned potential PET-MAD (270 atoms): 10,262 s on 16 vCPUs (AMD EPYC).", "anneals by molecular dynamics, and relaxations with a learned potential, and not DFT (210 atoms): 48 s on one shared H100.", "relaxations with a learned potential, and not DFT, 2 runs (210 to 217 atoms): 1 s each on one shared H100.", "rev-vdW-DF2 relaxation of a slab in our DFT code, 8 runs (210 to 217 atoms): 426 to 1,259 s each on 16 vCPUs (AMD EPYC, Intel Xeon).", "rev-vdW-DF2 single point on a slab in our DFT code, with a search for lower electronic states, 2 runs (210 to 217 atoms): 1,086 to 2,120 s each on 32 vCPUs (Intel Xeon).", "a search for a fragment's poses with the learned potential PET-MAD (157 atoms): 565 s on 16 vCPUs (AMD EPYC).", "a search for a fragment's poses among spectators with the learned potential PET-MAD (217 atoms): 1,267 s on 16 vCPUs (AMD EPYC).", "r²SCAN+rVV10 single point on a slab in our DFT code, with a search for lower electronic states, 2 runs (210 to 217 atoms): 539 to 612 s each on 32 vCPUs (AMD EPYC, Intel Xeon).", "optB88-vdW single point on a slab in our DFT code, with a search for lower electronic states, 2 runs (210 to 217 atoms): 182 to 194 s each on 32 vCPUs (AMD EPYC, Intel Xeon).", "RPBE single point on a slab in our DFT code, with a search for lower electronic states, 2 runs (210 to 217 atoms): 180 to 217 s each on 32 vCPUs (AMD EPYC, Intel Xeon).", "rev-vdW-DF2 single point on a slab in our DFT code, with a search for lower electronic states (210 atoms): 254 s on 16 vCPUs (Intel Xeon).", "rev-vdW-DF2 force constants of an adsorbate by finite differences in our DFT code, 2 runs (217 atoms): 1,617 to 1,618 s each on 16 vCPUs (Intel Xeon)."]}